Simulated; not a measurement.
{"material": "ZrGe₂ on AlN(10-10)", "family": "contacts to nitride semiconductors", "design": {"semiconductor": "AlN", "face": "(10-10)", "contact": "ZrGe2"}, "name": "ZrGe₂ on AlN(10-10)", "semiconductor": "AlN", "semiconductor_face": "(10-10)", "contact": "ZrGe2", "contact_structure": "C49", "contact_space_group": "Cmcm", "spin": "none, so any magnetic order is left out", "terminating_element": null, "segregated_element": null, "method": "Periodic cells of alternating semiconductor and contact, each with two interfaces and its own orientation of the contact, which takes the strain. The learned potential PET-MAD chose each cell's endings and arrangement. Our DFT code then relaxed all but the semiconductor's middle in r²SCAN (PAW, 480 eV). A barrier joins r²SCAN's Fermi level to the bulk's HSE06 band edges through the electrostatic potential in that middle, with spin–orbit coupling in the valence edge. It and the interface energy are means of the cell's two interfaces. The interface energy is against the bulk semiconductor and the strained contact, whose strain energy is the learned potential's, at the chemical potentials given, which are in the middle of any range that is left free, and against the pure element for any added atoms. That with no reservoir has each cell at the potentials that favour it least, of those that the two crystals allow. A relaxation has settled once its forces are under 0.12 eV/Å and the next step promises under 0.03 eV, or once they are under 0.35 eV/Å and two steps have gained under 0.03 eV.", "check_against_measurements": {"summary": "This method failed its comparison with measurements on such contacts. Against published electron barriers of 13 contacts on GaN and AlN, it was 1.16 eV off (root mean square), though studies of n-type and p-type layers differ by more than that among themselves. Within one study, the difference between two contacts was 1.00 eV off, which is worse than the 0.42 eV of predicting none. AlGaN₂, BN, most compounds and interface energies are unchecked. That comparison came before the search was made to favour stoichiometric faces, and a rerun of most of its cases was still worse than predicting none. The calculated gaps of GaN and AlN are 3.15 and 5.61 eV, against a measured 3.43 (Liu et al., MRS Proceedings) and 6.02 (Physical Review B 82, 075208, 2010). So these values are this method's, and aren't known to be a real contact's.", "properties": {}}, "notes": ["with one cell, the barrier is that of the arrangement found, and another search could give a different one", "every interface is clean and at 0 K; the search lets the outer 3 to 4 Å of each crystal mix, which for a reactive metal can take up most or all of the contact, as that may be only 11 Å thick", "the search is short and can miss the lowest arrangement, and the barriers have no image lowering or band bending", "the k-mesh is shifted to leave out the zone's centre, so states at a band's very edge aren't sampled; a negative barrier means that the Fermi level lies in the band, and its size is rough", "VASP supplied the band edges' small steps from the k-mesh to the true extrema, and the spin–orbit shift", "in choosing the cells, any more or less N than a stoichiometric face has was priced at whichever end of the semiconductor's range of chemical potentials favours it least"], "electron_barrier_eV": 2.27, "hole_barrier_eV": 3.34, "hse06_band_gap_eV": 5.61, "interface_energy_J_per_m2": 2.2, "interface_energy_with_no_reservoir_J_per_m2": 2.69, "values_are": "means over the cells", "cells_without_a_result": 0, "barrier_standard_error_eV": 0.27, "barrier_standard_error_is": "from the 0.27 eV by which such a contact's cells usually scatter", "chemical_potentials_against_the_elements_eV": {"Al": -1.63, "N": -1.63, "Zr": -0.94, "Ge": -0.47}, "cells": [{"contact_face": "(001)", "contact_strains_percent": [5.2, 1.1], "area_angstrom2": 61.8, "formula": "Al72Ge32N72Zr20", "electron_barrier_eV": 2.27, "hole_barrier_eV": 3.34, "interface_energy_J_per_m2": 2.2, "rough_electron_barriers_at_the_semiconductors_upper_and_lower_faces_from_the_field_in_its_middle_eV": [2.47, 2.07], "k_mesh": [4, 4, 1], "largest_force_eV_per_angstrom": 0.097, "relaxation_settled": true, "thickest_mixed_layer_angstrom": 0.0, "contact_atoms": 52, "contact_atoms_over_3.6_angstrom_from_the_semiconductors": 36, "structure_from_the_learned_potential": {"lattice_angstrom": [[6.212, 4.974, 0.0], [-6.212, 4.974, 0.0], [-0.912, -0.956, 40.842]], "species": ["Ge", "Ge", "Ge", "Zr", "Ge", "Zr", "Zr", "Ge", "Ge", "Ge", "Ge", "Zr", "Zr", "Zr", "N", "N", "Al", "Al", "N", "N", "Al", "Al", "N", "Al", "Al", "N", "N", "N", "Al", "Al", "N", "N", "Al", "Al", "Al", "Al", "N", "N", "N", "N", "Al", "N", "N", "Al", "Al", "Al", "Al", "N", "Al", "N", "Al", "N", "Al", "N", "Al", "N", "Al", "N", "Al", "N", "Al", "N", "Al", "N", "Al", "N", "Al", "N", "Al", "N", "Al", "N", "Al", "N", "Al", "N", "Al", "N", "Al", "N", "Al", "N", "Al", "N", "Al", "N", "Al", "N", "Al", "N", "Al", "N", "Al", "N", "Al", "N", "Al", "N", "Al", "N", "Al", "N", "Al", "N", "Al", "N", "Al", "N", "Al", "N", "Al", "N", "Al", "N", "Al", "N", "Al", "N", "Al", "N", "Al", "N", "Al", "N", "Al", "N", "Al", "Al", "Al", "N", "Al", "N", "N", "N", "N", "N", "Al", "Al", "Al", "Al", "N", "N", "Al", "Al", "N", "N", "N", "N", "Al", "Al", "Al", "Al", "N", "N", "N", "Al", "Al", "N", "Zr", "Zr", "Ge", "Ge", "Zr", "Ge", "Ge", "Zr", "Ge", "Ge", "Ge", "Zr", "Ge", "Zr", "Zr", "Zr", "Ge", "Ge", "Ge", "Ge", "Ge", "Ge", "Zr", "Zr", "Ge", "Ge", "Zr", "Zr", "Ge", "Ge", "Ge", "Ge", "Ge", "Ge", "Zr", "Zr", "Ge", "Ge"], "cartesian_positions_angstrom": [[2.205, 8.226, -15.813], [-1.295, 7.054, -15.708], [5.133, 5.644, -15.762], [-4.28, 6.546, -15.714], [1.883, 4.581, -15.652], [-1.136, 4.023, -15.567], [0.255, 8.752, -14.02], [-3.425, 4.92, -13.72], [3.855, 4.56, -13.69], [0.496, 5.894, -13.642], [-0.348, 1.635, -13.613], [3.052, 7.156, -13.373], [1.491, 3.471, -13.035], [-1.886, 6.948, -12.936], [-0.085, 8.066, -11.328], [-3.086, 2.944, -11.28], [-3.162, 4.831, -11.231], [-0.026, 9.938, -11.238], [3.064, 3.051, -11.218], [0.121, 3.15, -11.162], [0.02, 5.006, -11.13], [3.117, 4.966, -11.101], [-1.609, 5.61, -10.428], [1.51, 7.467, -10.378], [-1.484, 2.486, -10.376], [-4.675, 5.507, -10.343], [4.688, 5.562, -10.305], [1.56, 5.592, -10.267], [-1.569, 7.532, -10.247], [1.568, 2.43, -10.235], [-1.548, 3.089, -8.579], [1.538, 8.049, -8.572], [-1.566, 4.976, -8.526], [-4.672, 4.958, -8.506], [1.555, 4.972, -8.475], [4.668, 4.996, -8.476], [-1.555, 8.066, -8.495], [1.568, 3.07, -8.491], [-3.108, 5.563, -7.645], [-0.018, 5.568, -7.642], [3.104, 7.474, -7.649], [0.006, 0.604, -7.621], [3.109, 5.577, -7.62], [-0.007, 2.502, -7.614], [0.012, 7.465, -7.614], [-3.106, 7.46, -7.586], [-0.004, 4.986, -5.817], [-0.004, 3.091, -5.839], [-3.106, 4.98, -5.82], [-3.106, 3.085, -5.857], [3.108, 4.99, -5.812], [3.108, 3.089, -5.826], [0.002, 0.013, -5.812], [0.003, 8.06, -5.841], [-1.553, 2.501, -4.931], [4.659, 5.576, -4.931], [1.553, 7.475, -4.931], [1.553, 5.576, -4.931], [1.553, 2.501, -4.931], [-4.659, 5.576, -4.931], [-1.553, 7.475, -4.931], [-1.553, 5.576, -4.931], [1.553, 4.988, -3.138], [1.553, 3.089, -3.138], [-1.553, 4.988, -3.138], [-1.553, 3.089, -3.138], [4.659, 4.988, -3.138], [-1.553, 8.062, -3.138], [-4.659, 4.988, -3.138], [1.553, 8.062, -3.138], [0.0, 2.501, -2.242], [0.0, 0.602, -2.242], [-3.106, 2.501, -2.242], [3.106, 5.576, -2.242], [3.106, 2.501, -2.242], [-3.106, 5.576, -2.242], [0.0, 7.475, -2.242], [0.0, 5.576, -2.242], [3.106, 4.988, -0.448], [3.106, 3.089, -0.448], [0.0, 4.988, -0.448], [0.0, 3.089, -0.448], [0.0, 0.014, -0.448], [0.0, 8.062, -0.448], [-3.106, 4.988, -0.448], [-3.106, 3.089, -0.448], [1.553, 2.501, 0.448], [-4.659, 5.576, 0.448], [-1.553, 2.501, 0.448], [4.659, 5.576, 0.448], [-1.553, 7.475, 0.448], [-1.553, 5.576, 0.448], [1.553, 7.475, 0.448], [1.553, 5.576, 0.448], [4.659, 4.988, 2.242], [-1.553, 8.062, 2.242], [1.553, 4.988, 2.242], [1.553, 3.089, 2.242], [-4.659, 4.988, 2.242], [1.553, 8.062, 2.242], [-1.553, 4.988, 2.242], [-1.553, 3.089, 2.242], [3.106, 2.501, 3.138], [-3.106, 5.576, 3.138], [0.0, 2.501, 3.138], [0.0, 0.602, 3.138], [0.0, 7.475, 3.138], [0.0, 5.576, 3.138], [-3.106, 2.501, 3.138], [3.106, 5.576, 3.138], [0.0, 0.014, 4.931], [0.0, 8.062, 4.931], [3.106, 4.988, 4.931], [3.106, 3.089, 4.931], [-3.106, 4.988, 4.931], [-3.106, 3.089, 4.931], [0.0, 4.988, 4.931], [0.0, 3.089, 4.931], [-1.556, 7.473, 5.819], [-1.56, 5.574, 5.844], [1.552, 2.493, 5.818], [-4.658, 5.572, 5.854], [1.557, 7.479, 5.812], [1.553, 5.58, 5.812], [-1.551, 2.502, 5.823], [4.662, 5.576, 5.842], [1.554, 4.979, 7.567], [4.67, 4.987, 7.621], [-1.57, 4.986, 7.627], [1.566, 8.066, 7.616], [-4.654, 4.986, 7.648], [-1.565, 8.057, 7.635], [-1.544, 3.088, 7.64], [1.55, 3.08, 7.633], [0.017, 5.575, 8.469], [3.088, 5.585, 8.482], [0.012, 7.481, 8.471], [-3.119, 7.441, 8.507], [3.113, 7.495, 8.509], [0.001, 2.473, 8.518], [0.003, 0.593, 8.567], [-3.11, 5.559, 8.601], [3.04, 4.959, 10.206], [0.026, 4.935, 10.197], [0.03, 8.101, 10.27], [-3.095, 3.122, 10.342], [3.074, 3.061, 10.345], [0.008, 3.046, 10.36], [-0.002, 9.986, 10.384], [-3.083, 5.016, 10.456], [-1.517, 7.45, 11.092], [1.559, 7.472, 11.116], [4.546, 5.567, 11.145], [-1.408, 5.591, 11.167], [1.541, 5.583, 11.214], [-1.574, 2.506, 11.272], [1.546, 2.461, 11.288], [-4.692, 5.554, 11.424], [3.624, 5.267, 13.028], [-0.002, 5.546, 13.009], [-1.015, 8.102, 13.426], [1.811, 7.456, 13.77], [-5.036, 5.461, 13.782], [1.242, 3.29, 13.798], [-2.396, 5.961, 14.238], [-1.754, 3.092, 14.362], [5.154, 5.844, 15.635], [2.443, 2.41, 15.889], [-4.001, 3.758, 15.914], [2.207, 5.462, 15.96], [-0.614, 4.974, 15.982], [-0.818, 7.856, 16.053], [-5.125, 5.597, 17.734], [-1.939, 3.048, 17.719], [4.226, 4.738, 17.757], [1.203, 7.233, 17.807], [0.903, 3.592, 17.771], [-2.194, 6.035, 17.803], [-0.92, 1.214, 19.582], [-3.981, 3.761, 19.577], [2.251, 5.381, 19.631], [-0.868, 7.867, 19.61], [2.435, 2.396, 19.614], [-0.631, 4.852, 19.6], [-5.108, 5.578, 21.431], [-1.989, 3.085, 21.433], [4.296, 4.749, 21.462], [1.216, 7.296, 21.446], [0.899, 3.584, 21.455], [-2.199, 6.072, 21.454], [-0.92, 1.32, 23.307], [-3.933, 3.835, 23.305], [2.231, 5.359, 23.235], [-0.832, 7.822, 23.269], [2.473, 2.334, 23.316], [-0.69, 4.835, 23.404]]}, "structure_relaxed_in_r2scan": {"lattice_angstrom": [[6.212, 4.974, 0.0], [-6.212, 4.974, 0.0], [-0.893, -1.059, 40.864]], "species": ["Ge", "Ge", "Ge", "Zr", "Ge", "Zr", "Zr", "Ge", "Ge", "Ge", "Ge", "Zr", "Zr", "Zr", "N", "N", "Al", "Al", "N", "N", "Al", "Al", "N", "Al", "Al", "N", "N", "N", "Al", "Al", "N", "N", "Al", "Al", "Al", "Al", "N", "N", "N", "N", "Al", "N", "N", "Al", "Al", "Al", "Al", "N", "Al", "N", "Al", "N", "Al", "N", "Al", "N", "Al", "N", "Al", "N", "Al", "N", "Al", "N", "Al", "N", "Al", "N", "Al", "N", "Al", "N", "Al", "N", "Al", "N", "Al", "N", "Al", "N", "Al", "N", "Al", "N", "Al", "N", "Al", "N", "Al", "N", "Al", "N", "Al", "N", "Al", "N", "Al", "N", "Al", "N", "Al", "N", "Al", "N", "Al", "N", "Al", "N", "Al", "N", "Al", "N", "Al", "N", "Al", "N", "Al", "N", "Al", "N", "Al", "N", "Al", "N", "Al", "N", "Al", "Al", "Al", "N", "Al", "N", "N", "N", "N", "N", "Al", "Al", "Al", "Al", "N", "N", "Al", "Al", "N", "N", "N", "N", "Al", "Al", "Al", "Al", "N", "N", "N", "Al", "Al", "N", "Zr", "Zr", "Ge", "Ge", "Zr", "Ge", "Ge", "Zr", "Ge", "Ge", "Ge", "Zr", "Ge", "Zr", "Zr", "Zr", "Ge", "Ge", "Ge", "Ge", "Ge", "Ge", "Zr", "Zr", "Ge", "Ge", "Zr", "Zr", "Ge", "Ge", "Ge", "Ge", "Ge", "Ge", "Zr", "Zr", "Ge", "Ge"], "cartesian_positions_angstrom": [[2.178, 8.326, -15.844], [-1.354, 7.162, -15.722], [5.16, 5.754, -15.793], [-4.263, 6.64, -15.724], [1.823, 4.674, -15.614], [-1.153, 4.104, -15.613], [0.241, 8.835, -14.099], [-3.427, 4.957, -13.737], [3.831, 4.599, -13.707], [0.472, 5.938, -13.655], [-0.378, 1.724, -13.658], [3.012, 7.175, -13.487], [1.485, 3.443, -13.022], [-1.919, 7.034, -12.978], [-0.088, 8.077, -11.267], [-3.097, 2.97, -11.274], [-3.157, 4.845, -11.248], [-0.018, 9.946, -11.255], [3.063, 3.075, -11.188], [0.111, 3.17, -11.12], [0.037, 5.02, -11.143], [3.12, 5.008, -11.146], [-1.596, 5.614, -10.405], [1.518, 7.485, -10.39], [-1.504, 2.504, -10.399], [-4.668, 5.53, -10.332], [4.692, 5.58, -10.306], [1.565, 5.61, -10.25], [-1.572, 7.537, -10.25], [1.566, 2.453, -10.232], [-1.55, 3.092, -8.563], [1.54, 8.06, -8.551], [-1.562, 4.981, -8.549], [-4.67, 4.969, -8.523], [1.558, 4.985, -8.489], [4.669, 5.006, -8.503], [-1.557, 8.076, -8.48], [1.568, 3.082, -8.467], [-3.105, 5.568, -7.638], [-0.016, 5.573, -7.632], [3.104, 7.481, -7.658], [0.005, 0.61, -7.616], [3.114, 5.582, -7.613], [-0.011, 2.509, -7.622], [0.011, 7.473, -7.622], [-3.103, 7.467, -7.59], [-0.005, 4.988, -5.828], [-0.004, 3.091, -5.828], [-3.105, 4.981, -5.833], [-3.106, 3.085, -5.846], [3.108, 4.992, -5.822], [3.108, 3.09, -5.814], [0.001, 0.014, -5.825], [0.002, 8.061, -5.83], [-1.553, 2.501, -4.931], [4.659, 5.576, -4.931], [1.553, 7.475, -4.931], [1.553, 5.576, -4.931], [1.553, 2.501, -4.931], [-4.659, 5.576, -4.931], [-1.553, 7.475, -4.931], [-1.553, 5.576, -4.931], [1.553, 4.988, -3.138], [1.553, 3.089, -3.138], [-1.553, 4.988, -3.138], [-1.553, 3.089, -3.138], [4.659, 4.988, -3.138], [-1.553, 8.062, -3.138], [-4.659, 4.988, -3.138], [1.553, 8.062, -3.138], [0.0, 2.501, -2.242], [0.0, 0.602, -2.242], [-3.106, 2.501, -2.242], [3.106, 5.576, -2.242], [3.106, 2.501, -2.242], [-3.106, 5.576, -2.242], [0.0, 7.475, -2.242], [0.0, 5.576, -2.242], [3.106, 4.988, -0.448], [3.106, 3.089, -0.448], [0.0, 4.988, -0.448], [0.0, 3.089, -0.448], [0.0, 0.014, -0.448], [0.0, 8.062, -0.448], [-3.106, 4.988, -0.448], [-3.106, 3.089, -0.448], [1.553, 2.501, 0.448], [-4.659, 5.576, 0.448], [-1.553, 2.501, 0.448], [4.659, 5.576, 0.448], [-1.553, 7.475, 0.448], [-1.553, 5.576, 0.448], [1.553, 7.475, 0.448], [1.553, 5.576, 0.448], [4.659, 4.988, 2.242], [-1.553, 8.062, 2.242], [1.553, 4.988, 2.242], [1.553, 3.089, 2.242], [-4.659, 4.988, 2.242], [1.553, 8.062, 2.242], [-1.553, 4.988, 2.242], [-1.553, 3.089, 2.242], [3.106, 2.501, 3.138], [-3.106, 5.576, 3.138], [0.0, 2.501, 3.138], [0.0, 0.602, 3.138], [0.0, 7.475, 3.138], [0.0, 5.576, 3.138], [-3.106, 2.501, 3.138], [3.106, 5.576, 3.138], [0.0, 0.014, 4.931], [0.0, 8.062, 4.931], [3.106, 4.988, 4.931], [3.106, 3.089, 4.931], [-3.106, 4.988, 4.931], [-3.106, 3.089, 4.931], [0.0, 4.988, 4.931], [0.0, 3.089, 4.931], [-1.556, 7.475, 5.83], [-1.56, 5.575, 5.83], [1.552, 2.494, 5.83], [-4.658, 5.572, 5.84], [1.558, 7.479, 5.824], [1.555, 5.58, 5.803], [-1.553, 2.502, 5.836], [4.662, 5.575, 5.833], [1.558, 4.985, 7.578], [4.667, 4.992, 7.634], [-1.574, 4.992, 7.63], [1.57, 8.069, 7.61], [-4.656, 4.99, 7.653], [-1.564, 8.062, 7.628], [-1.548, 3.092, 7.633], [1.551, 3.086, 7.624], [0.014, 5.585, 8.446], [3.091, 5.589, 8.484], [0.016, 7.489, 8.484], [-3.119, 7.453, 8.525], [3.114, 7.498, 8.538], [-0.001, 2.481, 8.531], [0.003, 0.599, 8.549], [-3.114, 5.567, 8.58], [3.042, 4.98, 10.242], [0.02, 4.95, 10.19], [0.039, 8.116, 10.253], [-3.098, 3.128, 10.343], [3.083, 3.079, 10.335], [0.011, 3.064, 10.331], [-0.01, 10.0, 10.392], [-3.091, 5.018, 10.455], [-1.505, 7.465, 11.098], [1.558, 7.481, 11.152], [4.56, 5.59, 11.138], [-1.428, 5.611, 11.121], [1.514, 5.596, 11.181], [-1.559, 2.531, 11.328], [1.545, 2.487, 11.279], [-4.691, 5.579, 11.393], [3.718, 5.303, 13.087], [-0.06, 5.523, 12.991], [-0.858, 8.175, 13.376], [1.704, 7.426, 13.82], [-5.015, 5.497, 13.73], [1.197, 3.298, 13.77], [-2.417, 5.947, 14.26], [-1.847, 3.121, 14.295], [5.152, 5.902, 15.652], [2.422, 2.422, 15.863], [-3.995, 3.808, 15.896], [2.216, 5.451, 15.962], [-0.597, 4.927, 15.965], [-0.837, 7.848, 16.024], [-5.144, 5.583, 17.71], [-1.956, 3.031, 17.719], [4.248, 4.734, 17.746], [1.173, 7.209, 17.773], [0.907, 3.574, 17.759], [-2.207, 6.046, 17.78], [-0.913, 1.212, 19.582], [-3.997, 3.744, 19.562], [2.26, 5.379, 19.615], [-0.858, 7.848, 19.609], [2.455, 2.373, 19.59], [-0.634, 4.869, 19.579], [-5.101, 5.56, 21.442], [-1.982, 3.077, 21.425], [4.283, 4.732, 21.463], [1.222, 7.251, 21.451], [0.886, 3.569, 21.475], [-2.21, 6.055, 21.449], [-0.901, 1.304, 23.288], [-3.909, 3.824, 23.302], [2.247, 5.336, 23.277], [-0.823, 7.82, 23.261], [2.477, 2.338, 23.298], [-0.674, 4.84, 23.381]]}}], "notes_on_the_results": {"notes": ["the search could add or remove atoms at the chemical potentials given, as if from a reservoir, and the interface energy includes what that gained; had the two crystals been their only source, with pure elements left over, the same cells would give 2.69 J/m², or less if those elements reacted in turn"]}, "run_times": ["structure search with the learned potential PET-MAD (196 atoms): 887 s on 16 vCPUs (AMD EPYC).", "r²SCAN relaxation in our DFT code (196 atoms): 249 s on 16 vCPUs (AMD EPYC).", "r²SCAN single point in our DFT code (196 atoms): 696 s on 16 vCPUs (AMD EPYC)."]}